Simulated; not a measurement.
{"formula": "Na2Cu5Si4O14", "space_group": "P-1", "property": "altermagnetism and spin splitting", "method": {"name": "r²SCAN+U (U = 3 eV on Cu)", "program": "dft", "known_error": "Its classing of a given order agreed with a second analysis for all 137 antiferromagnets in our tests, so it is as sure as the calculated order and structure."}, "notes": ["The remaining notes are on the crystal's structure and ground state.", "In our tests on ten oxides and oxychlorides of divalent Cu, the gap in r²SCAN with a U missed measured ones by 0.4 eV on average, and was from 1.0 too narrow to 0.4 too wide.", "r²SCAN+U can choose the wrong magnetic order, or give one to a crystal that really has none."], "structure": {"cell": {"a": 5.72, "b": 7.701, "c": 7.974, "alpha": 64.23, "beta": 88.22, "gamma": 70.32}, "sites": [["Na", "2i", 0.2669, 0.8681, 0.4457], ["Cu", "1a", 0, 0, 0], ["Cu", "2i", 0.0826, 0.6033, 0.8198], ["Cu", "2i", 0.3197, 0.5702, 0.2765], ["Si", "2i", 0.1952, 0.2147, 0.5937], ["Si", "2i", 0.4879, 0.7623, 0.8648], ["O", "2i", 0.0114, 0.796, 0.2568], ["O", "2i", 0.0816, 0.1975, 0.4212], ["O", "2i", 0.2171, 0.3538, 0.0505], ["O", "2i", 0.3089, 0.395, 0.534], ["O", "2i", 0.3072, 0.7803, 0.0227], ["O", "2i", 0.4088, 0.6397, 0.765], ["O", "2i", 0.44, 0.9978, 0.7067]], "relaxed_in": "r²SCAN+U (U = 3 eV on Cu)", "starting_structure": "a calculated one from the Materials Project"}, "values": {"is_altermagnet": false, "largest_spin_moment_within_a_sphere_μB": 0.72}, "ground_state": {"method": "r²SCAN+U", "program": "dft", "energy_above_hull_meV_per_atom": 13, "magnetic_order": "antiferromagnetic"}, "notes_on_the_results": {"notes": ["In the calculated order, spins are parallel out to 2.92 Å, and opposed in all of the Cu1–Cu3 pairs at 3.00 Å and in all of the Cu2–Cu3 pairs at 3.28 Å. An element's sites are numbered as they come in the structure. The real crystal's pattern can be another.", "It isn't an altermagnet, since a translation takes one spin's atoms to the other's, which makes the two spins' bands the same at every k-point. None of the orders that were searched is one."]}}